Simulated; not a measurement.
{"formula": "Nb3Pb", "space_group": "Pm-3n", "property": "relaxed structure and ground state", "method": {"name": "revPBE", "program": "dft", "in_general": "The crystal is relaxed with density functional theory in a plane-wave PAW code, using revPBE, a GGA functional, with spin. DFT starts from a learned potential's guess (PET-MAD or PET-OMat) where that lies near the starting structure, and from the starting structure too where the guess goes far. A few collinear magnetic orders are tried wherever a moment survives, and the relaxation keeps the starting symmetry unless such an order lowers it. All this is at 0 K, for perfectly ordered crystals, without zero-point energy, spin–orbit coupling, a Hubbard U or long-range dispersion forces."}, "values": {"volume_Å3_per_atom": 19.62, "density_g_per_cm3": 10.28, "formation_energy_eV_per_atom": 0.13, "band_gap_eV": 0.0, "magnetic_order": "none"}, "structure": {"cell": {"a": 5.394}, "sites": [["Nb", "6c", 0.25, 0, 0.5], ["Pb", "2a", 0, 0, 0]], "relaxed_in": "revPBE", "starting_structure": "a measured one from the Crystallography Open Database", "before_relaxation": {"space_group": "Pm-3n", "cell": {"a": 5.27}, "sites": [["Nb", "6c", 0.25, 0, 0.5], ["Pb", "2a", 0, 0, 0]]}}, "measured": ["Measured at an unlisted temperature: a = 5.270 Å (Monatshefte für Chemie 94, 473, 1963; COD 1523834). The relaxed volume is 7.2% larger."], "notes_on_the_results": {"notes": ["Relaxed Nb₃Pb: space group Pm-3n, 8 atoms in the primitive cell, 19.62 Å³ per atom, 10.28 g/cm³", "Neighbours: Nb has 10 Nb (2 at 2.70 and 8 at 3.30 Å) and 4 Pb at 3.02 Å. Pb has 12 Nb at 3.02 Å [icosahedron].", "Formation energy: 0.130 eV per atom, from bcc Nb (space group Im-3m) and fcc Pb (space group Fm-3m).", "Magnetism: no moments. No lower state came from starting with parallel or opposed spins. The first, coarse run had moments, which died in the relaxation.", "Band gap (revPBE): none, so it is a metal. The density of states at the Fermi level, averaged over about 0.1 eV, is 1.82 per eV per atom."]}, "run_times": {"this_calculation": ["revPBE single point, 11 runs: from 4 s (8 atoms, 54 k-points, spin-polarised) to 23 s (8 atoms, 256 k-points, spin-polarised, light settings) on 4 vCPUs, summing to 2.0 min.", "revPBE relaxation (8 atoms, 256 k-points, spin-polarised, 4 steps): 30 s on 4 vCPUs (Intel Xeon).", "revPBE single point with band energies, 2 runs (8 atoms, 250 k-points, bands at 68 k-points): 21 to 23 s each on 4 vCPUs (Intel Xeon).", "Together these used 13 vCPU-minutes."]}}